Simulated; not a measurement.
{"formula": "LaSc4Zn5", "space_group": "P4/mmm", "property": "relaxed structure and formation energy", "method": {"name": "r²SCAN", "program": "dft", "known_error": "On alloys and other crystals with few anions or none in our tests, it missed measured formation enthalpies by 0.05 eV per atom and volumes by 1.5% on average. Its competing phases and elements may have used any of our builds. Put on one zero, their energies agreed within 0.13 meV per atom in nine of ten, but about one magnetic run in fifty ended in another state."}, "notes": ["A learned potential took the relaxation's first steps, and DFT finished it. No distortion of lower symmetry was looked for, except any that an order of spins or orbitals brings, so the crystal may be unstable against one.", "The hull is built from a list of measured and predicted phases of these elements, in the same method. Most of those were relaxed by a learned potential and then loosely by DFT, which in a few left the potential's cell as it was.", "In our tests the cohesive energies of 22 transition metals missed by 0.4 eV per atom on average, and a compound carries its elements' errors in proportion.", "The states at the Fermi level are averaged over about 0.1 eV.", "A label such as Sc1 counts that element's sites, in the structure's order.", "The formation energy is relative to double hcp La, hcp Sc (ferromagnetic in r²SCAN, unlike the real metal; the moments lower that metal by about 40 meV per Sc atom) and hcp Zn.", "Our list of phases has no other structure of this formula, so none was compared."], "values": {"formation_energy_eV_per_atom": -0.373, "energy_above_hull_meV_per_atom": 19, "cohesive_energy_eV_per_atom": 3.11, "band_gap_eV": 0.0, "states_at_fermi_level_per_eV_per_atom": 0.82, "unenhanced_sommerfeld_coefficient_mJ_per_K2_per_mol_of_atoms": 1.93, "density_g_per_cm3": 5.4, "volume_Å3_per_atom": 19.84, "magnetic_order": "none", "dimensions_of_bonding": 3, "is_polar": false, "nearest_neighbours_Å": {"Sc–Zn": 2.85, "La–Zn": 3.26}, "neighbours": {"La": "8 Zn at 3.26 Å, 4 La at 3.37 Å and 2 Sc at 3.78 Å", "Sc1": "8 Zn (4 at 2.85 and 4 at 2.89 Å), 5 Sc (1 at 3.29 and 4 at 3.37 Å) and 1 La at 3.78 Å", "Sc2": "8 Zn (4 at 2.90 and 4 at 2.91 Å) and 6 Sc (1 at 3.29, 1 at 3.30 and 4 at 3.37 Å)", "Zn1": "8 Sc at 2.90 Å and 6 Zn (2 at 3.31 and 4 at 3.37 Å)", "Zn2": "4 Sc at 2.85 Å, 1 Zn at 3.18 Å and 4 La at 3.26 Å", "Zn3": "8 Sc (4 at 2.89 and 4 at 2.91 Å) and 6 Zn (1 at 3.18, 1 at 3.31 and 4 at 3.37 Å)"}, "lowest_mixture_of_other_formulas": [{"formula": "ScZn", "space_group": "Pm-3m", "share_of_atoms": 0.8, "formation_energy_eV_per_atom": -0.407, "structure_is_from": "the Materials Project"}, {"formula": "LaZn", "space_group": "Pm-3m", "share_of_atoms": 0.2, "formation_energy_eV_per_atom": -0.329, "structure_is_from": "the Materials Project"}], "energy_above_that_mixture_meV_per_atom": 19}, "structure": {"cell": {"a": 3.374, "c": 17.436}, "sites": [["La", "1a", 0, 0, 0], ["Sc", "2g", 0, 0, 0.2167], ["Sc", "2g", 0, 0, 0.4054], ["Zn", "1d", 0.5, 0.5, 0.5], ["Zn", "2h", 0.5, 0.5, 0.1277], ["Zn", "2h", 0.5, 0.5, 0.3103]], "relaxed_in": "r²SCAN", "before_relaxation": {"source": "a calculated one from the Alexandria database", "space_group": "P4/mmm", "cell": {"a": 3.398, "c": 17.46}, "sites": [["La", "1a", 0, 0, 0], ["Sc", "2g", 0, 0, 0.2164], ["Sc", "2g", 0, 0, 0.4058], ["Zn", "1d", 0.5, 0.5, 0.5], ["Zn", "2h", 0.5, 0.5, 0.1266], ["Zn", "2h", 0.5, 0.5, 0.3103]]}}, "notes_on_the_results": {"notes": ["No lower state came from starting with parallel or opposed spins. The first, coarse run had moments, which died in the relaxation."]}, "run_times": {"relaxation_and_ground_state": ["The learned potential PET-MAD, first guess at the structure, which DFT may not use (10 atoms): 14 s on 4 vCPUs (AMD EPYC).", "r²SCAN single point, 6 runs (10 atoms): from 10 s (256 k-points, light settings) to 23 s (256 k-points, spin-polarised, light settings) on 4 vCPUs (AMD EPYC), summing to 1.7 min.", "r²SCAN single point, 4 runs (20 atoms, 128 k-points, spin-polarised, light settings): 12 to 21 s each on 16 vCPUs (AMD EPYC), summing to 66 s.", "r²SCAN relaxation, 2 runs (10 atoms, 256 k-points, spin-polarised, 4 steps): 15 to 17 s each on 16 vCPUs (AMD EPYC).", "r²SCAN single point with band energies (10 atoms, 256 k-points, bands at 126 k-points): 11 s on 16 vCPUs (AMD EPYC).", "Together these used 37 vCPU-minutes."]}}